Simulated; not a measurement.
{"material": "amorphous SiO₂/largely crystalline HfO₂ with an oxide layer of Th, at 3.6×10¹⁴ cations/cm²", "family": "thinner and thicker dipole layers between amorphous silica and largely crystalline hafnia", "design": {"dopant": "Th", "codopant": null, "share": 50, "cations": 4}, "added_cations_1e14_per_cm2": {"Th": 3.63}, "method": "Learned potentials made this structure. NEP89 quenched the two films, and PET-MAD relaxed them, and then, with every mass set to 25 u, melted the middle of the stack at 5000 K, held it at 3200 K for 4.5 ps, cooled it to 1400 K in 9 ps and then to 100 K, and relaxed it. r²SCAN at 500 eV (PAW, Γ point, dipole correction) then relaxed it for up to 12 steps, towards 0.12 eV/Å. Atoms tagged 0 stayed where the potentials put them, and those tagged 2 moved as one body. The undoped stacks' and crystalline oxides' values were calculated beforehand in the DFT code, with the same PAW files. A threshold shift is the vacuum step of a blank, which is the same stack with a layer of HfO₂, less this stack's. The blank's layer has as many cations as this one. What HSE06 adds to the blank is taken from a blank with eight. No cell was tested for whether bonds still join the silica to the hafnia.", "check_against_measurements": "At this dose the method failed its check. With La, Al and Y, mean shifts from the blank were 0.165 V off, where predicting no shift gives 0.166, though the three came out in the measured order. From the stack with no layer, which wasn't the check's zero, they were 0.05 V off. The measured values were interpolated or scaled from other doses, and the other elements and quantities are unchecked at this one. No measured shift was compared for Th.", "limits": "There is no silicon channel, gate metal or fixed charge, and the layer was put at the interface by hand. The potentials have no explicit long-range electrostatics. PET-MAD's energies favour large dipoles more than r²SCAN's do, so it probably exaggerates differences between layers. The slab's free faces can set its gap. The melt's height is fixed by an assumed volume for each oxide, which the added thickness mostly repeats.", "note": "This is one small glass. Its step scatters from glass to glass by 0.6 to 1.2 V, depending on the layer, so only the mean of many is a prediction. A state's shares are as the DFT code divides it among the atoms, and another division would give other shares.", "zero_of_the_shifts": "The blank only adds HfO₂ to HfO₂, which should shift nothing, yet its vacuum step lies 0.21 ± 0.05 V from that of the stack with no layer, for an unknown cause. So the zero of these shifts is unsure by about that much, and those from the blank were mostly more negative than the measured ones.", "threshold_shift_of_all_cells_V": {"mean": -0.391, "standard_error": 0.071, "cells": 128, "mean_from_the_stack_with_no_layer": -0.178}, "r2SCAN": {"vacuum_step_hafnia_less_silica_eV": -1.124, "slab_gap_eV": 4.318, "highest_filled_state_shares": {"O": 0.94, "Si": 0.02, "Hf": 0.0, "Th": 0.04}, "lowest_empty_state_shares": {"O": 0.4, "Si": 0.0, "Hf": 0.59, "Th": 0.01}, "threshold_shift_V": 0.363, "largest_force_left_eV_per_angstrom": 0.093, "dopants": {"Th": {"effective_coordination_number": 5.39, "oxygen_bond_angstrom": 2.305, "share_of_its_oxygens_on_Si": 0.42, "share_of_its_oxygens_on_Hf": 0.68}}, "Si_O_Si_bridges": 42, "oxygens_on_one_Si": 12, "O_O_bonds": 0}, "structure_from_the_learned_potentials": {"cell_angstrom": [10.5, 10.5, 28.0], "elements": "O Si O O O Si Si Si Si O O Si O O Si O O Si O O O Si O O O O O Si Si Si O O O O O Si O Si O Si O O O Si Si O O O Si Si O O Si O Si O O O O O O Si O O Si O O O O O O Si Hf O O Hf O Hf O Hf O O Hf O Hf O O O O O Hf Hf Hf O O Hf O O O Hf O Hf O Hf O O O O Hf Hf Hf Hf O Hf O O O Hf O O O O O Hf O Hf O O O O Hf O O O O Hf O O O O O Hf O O O Th O O O O O Th Th Th O O", "tags": "000101101000011110101101111000110100010111000001100111101000011001010111222211211122221111112221221122221111221112222112212122111112211121222211111111111111", "positions_angstrom": [[9.705, 2.914, 5.358], [5.353, 4.503, 6.769], [2.316, 9.972, 5.883], [6.164, 3.235, 10.608], [0.91, 6.389, 7.699], [9.053, 6.177, 12.243], [4.03, 1.76, 15.333], [0.956, 6.766, 6.1], [0.755, 8.975, 9.386], [6.154, 0.969, 7.965], [7.594, 1.298, 5.796], [10.492, 2.656, 8.509], [0.578, 3.699, 7.413], [7.218, 8.558, 10.186], [5.418, 4.314, 11.681], [1.53, 7.591, 9.828], [2.183, 1.638, 11.566], [9.18, 1.547, 6.135], [5.398, 10.212, 10.196], [6.654, 5.392, 6.39], [1.158, 3.983, 11.893], [2.616, 0.924, 12.968], [1.204, 1.643, 8.886], [9.867, 1.96, 11.898], [9.693, 8.652, 9.598], [5.576, 2.226, 15.252], [9.212, 4.552, 12.187], [7.882, 5.614, 7.395], [3.874, 9.891, 6.42], [2.011, 6.292, 8.884], [7.94, 6.512, 13.395], [5.9, 5.566, 10.666], [5.508, 2.968, 6.252], [2.503, 6.278, 12.046], [10.183, 0.298, 5.785], [0.75, 9.684, 6.348], [4.953, 0.424, 5.717], [8.387, 7.666, 9.584], [9.308, 1.839, 7.733], [2.436, 4.833, 11.391], [1.64, 10.017, 10.319], [3.822, 4.046, 11.613], [0.666, 5.363, 5.276], [6.073, 1.426, 6.399], [3.725, 6.947, 6.582], [9.153, 5.271, 6.551], [5.13, 4.514, 8.39], [2.174, 4.983, 9.752], [10.186, 3.48, 11.456], [10.303, 4.247, 6.092], [4.221, 5.457, 6.124], [10.019, 3.451, 9.83], [2.234, 1.108, 10.045], [7.932, 1.705, 13.563], [6.312, 4.457, 9.512], [3.804, 10.355, 7.984], [7.67, 0.566, 11.14], [2.442, 7.147, 5.646], [4.506, 8.368, 6.345], [0.769, 9.697, 7.982], [0.193, 8.203, 5.883], [6.67, 9.782, 11.086], [6.358, 9.248, 12.611], [7.91, 7.113, 8.046], [4.909, 0.551, 8.934], [3.264, 8.055, 14.026], [7.689, 4.542, 8.616], [3.756, 1.527, 9.61], [3.37, 6.848, 8.178], [3.942, 10.488, 12.727], [8.719, 6.504, 10.661], [8.698, 0.936, 12.36], [0.831, 6.357, 22.285], [0.823, 2.355, 20.717], [0.831, 4.88, 20.901], [4.329, 1.103, 22.297], [8.195, 3.136, 16.687], [2.686, 10.047, 17.49], [2.581, 5.206, 22.717], [0.834, 2.126, 18.528], [2.501, 0.997, 18.96], [9.189, 9.958, 12.836], [6.079, 3.766, 21.191], [6.081, 10.455, 22.724], [0.828, 1.1, 22.297], [7.827, 10.134, 20.903], [9.567, 1.038, 18.691], [2.586, 3.558, 18.959], [2.659, 6.257, 18.493], [6.045, 7.695, 14.828], [6.035, 9.666, 17.208], [4.185, 2.219, 18.648], [7.83, 6.356, 22.288], [4.326, 7.604, 20.71], [0.829, 10.135, 20.896], [4.762, 9.284, 14.104], [2.578, 2.397, 22.672], [7.824, 2.356, 20.712], [2.587, 8.751, 19.078], [9.792, 10.021, 17.346], [6.082, 7.646, 22.665], [7.829, 1.105, 22.296], [4.33, 10.131, 20.908], [2.579, 3.764, 21.196], [7.917, 8.644, 17.004], [0.926, 8.745, 17.09], [3.487, 2.557, 16.67], [9.52, 3.572, 19.039], [6.079, 9.018, 21.193], [9.578, 9.021, 21.182], [7.495, 1.534, 15.449], [9.565, 4.792, 17.341], [6.435, 10.181, 15.206], [4.33, 6.351, 22.292], [2.573, 7.649, 22.662], [9.572, 2.4, 22.673], [7.825, 7.606, 20.702], [0.825, 7.358, 18.537], [4.458, 5.45, 16.185], [9.58, 5.211, 22.715], [4.329, 4.88, 20.902], [7.207, 0.815, 17.496], [9.58, 7.651, 22.652], [4.409, 7.269, 18.644], [4.326, 2.352, 20.712], [2.578, 9.017, 21.188], [0.607, 6.038, 16.858], [0.62, 3.437, 16.98], [9.556, 6.192, 18.838], [9.621, 8.733, 19.019], [7.812, 7.254, 18.52], [9.581, 10.456, 22.713], [6.08, 5.205, 22.716], [0.994, 0.69, 17.055], [5.879, 4.459, 13.192], [7.879, 2.318, 18.592], [2.575, 10.454, 22.716], [4.662, 0.408, 18.018], [7.829, 4.883, 20.9], [0.832, 7.605, 20.699], [6.076, 2.397, 22.666], [9.578, 3.768, 21.196], [6.071, 6.236, 18.562], [10.266, 7.15, 12.755], [6.157, 8.748, 19.044], [6.344, 5.533, 15.065], [3.049, 2.097, 14.066], [8.035, 5.94, 16.687], [1.485, 10.358, 13.388], [6.029, 3.122, 18.985], [3.803, 0.128, 15.564], [1.716, 8.289, 12.533], [8.131, 8.714, 14.287], [2.501, 4.761, 16.771], [9.02, 0.086, 15.589], [4.305, 8.504, 17.062]]}, "structure_after_r2SCAN": {"cell_angstrom": [10.5, 10.5, 28.0], "elements": "O Si O O O Si Si Si Si O O Si O O Si O O Si O O O Si O O O O O Si Si Si O O O O O Si O Si O Si O O O Si Si O O O Si Si O O Si O Si O O O O O O Si O O Si O O O O O O Si Hf O O Hf O Hf O Hf O O Hf O Hf O O O O O Hf Hf Hf O O Hf O O O Hf O Hf O Hf O O O O Hf Hf Hf Hf O Hf O O O Hf O O O O O Hf O Hf O O O O Hf O O O O Hf O O O O O Hf O O O Th O O O O O Th Th Th O O", "tags": "000101101000011110101101111000110100010111000001100111101000011001010111222211211122221111112221221122221111221112222112212122111112211121222211111111111111", "positions_angstrom": [[9.705, 2.914, 5.358], [5.353, 4.503, 6.769], [2.316, 9.972, 5.883], [6.136, 3.179, 10.569], [0.91, 6.389, 7.699], [8.985, 6.056, 12.208], [4.111, 1.617, 15.165], [0.956, 6.766, 6.1], [0.756, 8.964, 9.379], [6.154, 0.969, 7.965], [7.594, 1.298, 5.796], [10.492, 2.656, 8.509], [0.578, 3.699, 7.413], [7.202, 8.462, 10.142], [5.383, 4.239, 11.651], [1.53, 7.582, 9.825], [2.171, 1.6, 11.536], [9.18, 1.547, 6.135], [5.372, 10.137, 10.148], [6.654, 5.392, 6.39], [1.143, 3.898, 11.876], [2.606, 0.821, 12.891], [1.204, 1.643, 8.886], [9.898, 1.843, 11.754], [9.699, 8.627, 9.604], [5.647, 2.083, 15.076], [9.198, 4.44, 12.175], [7.882, 5.614, 7.395], [3.874, 9.891, 6.42], [2.011, 6.292, 8.884], [7.782, 6.338, 13.264], [5.91, 5.514, 10.687], [5.508, 2.968, 6.252], [2.376, 6.221, 12.062], [10.183, 0.298, 5.785], [0.75, 9.684, 6.348], [4.953, 0.424, 5.717], [8.413, 7.62, 9.569], [9.308, 1.839, 7.733], [2.385, 4.794, 11.366], [1.634, 10.004, 10.304], [3.783, 4.032, 11.558], [0.666, 5.363, 5.276], [6.073, 1.426, 6.399], [3.725, 6.947, 6.582], [9.153, 5.271, 6.551], [5.13, 4.514, 8.39], [2.138, 4.971, 9.736], [10.18, 3.394, 11.416], [10.303, 4.247, 6.092], [4.221, 5.457, 6.124], [10.006, 3.475, 9.801], [2.237, 1.084, 10.021], [7.981, 1.546, 13.401], [6.313, 4.428, 9.507], [3.804, 10.355, 7.984], [7.683, 0.474, 10.998], [2.442, 7.147, 5.646], [4.506, 8.368, 6.345], [0.769, 9.697, 7.982], [0.193, 8.203, 5.883], [6.664, 9.708, 10.999], [6.355, 9.162, 12.51], [7.91, 7.113, 8.046], [4.909, 0.551, 8.934], [3.213, 7.969, 13.971], [7.689, 4.542, 8.616], [3.763, 1.526, 9.608], [3.37, 6.848, 8.178], [3.853, 10.298, 12.59], [8.766, 6.432, 10.621], [8.748, 0.789, 12.198], [0.87, 6.074, 22.044], [0.862, 2.071, 20.476], [0.87, 4.597, 20.66], [4.368, 0.82, 22.057], [8.22, 2.95, 16.482], [2.731, 9.818, 17.288], [2.62, 4.923, 22.476], [0.888, 1.891, 18.302], [2.559, 0.758, 18.735], [9.247, 9.801, 12.619], [6.118, 3.483, 20.95], [6.12, 10.171, 22.483], [0.866, 0.816, 22.056], [7.866, 9.85, 20.662], [9.619, 0.813, 18.467], [2.608, 3.311, 18.734], [2.634, 6.0, 18.305], [6.03, 7.564, 14.738], [6.089, 9.446, 17.018], [4.236, 1.998, 18.436], [7.868, 6.072, 22.047], [4.365, 7.32, 20.469], [0.868, 9.852, 20.655], [4.763, 9.137, 13.979], [2.617, 2.113, 22.431], [7.863, 2.073, 20.471], [2.606, 8.492, 18.83], [9.831, 9.811, 17.128], [6.121, 7.362, 22.424], [7.867, 0.821, 22.055], [4.369, 9.848, 20.668], [2.618, 3.481, 20.955], [7.991, 8.443, 16.769], [0.954, 8.525, 16.838], [3.576, 2.428, 16.482], [9.567, 3.336, 18.806], [6.118, 8.734, 20.952], [9.617, 8.737, 20.941], [7.54, 1.347, 15.272], [9.603, 4.569, 17.106], [6.465, 10.029, 15.031], [4.369, 6.067, 22.052], [2.612, 7.365, 22.422], [9.61, 2.117, 22.433], [7.864, 7.322, 20.462], [0.862, 7.135, 18.298], [4.477, 5.516, 16.368], [9.619, 4.928, 22.474], [4.367, 4.596, 20.661], [7.285, 0.58, 17.304], [9.618, 7.368, 22.412], [4.454, 6.943, 18.301], [4.365, 2.069, 20.471], [2.617, 8.734, 20.947], [0.633, 5.832, 16.602], [0.664, 3.225, 16.758], [9.597, 5.946, 18.607], [9.665, 8.497, 18.786], [7.885, 7.047, 18.3], [9.619, 10.173, 22.472], [6.118, 4.921, 22.475], [1.044, 0.473, 16.838], [5.782, 4.319, 13.183], [7.931, 2.094, 18.378], [2.614, 10.171, 22.475], [4.73, 0.217, 17.786], [7.868, 4.6, 20.659], [0.87, 7.322, 20.458], [6.115, 2.114, 22.426], [9.616, 3.485, 20.956], [6.194, 5.999, 18.35], [10.113, 7.067, 12.846], [6.204, 8.488, 18.804], [6.318, 5.406, 15.037], [3.132, 2.004, 13.925], [8.127, 5.767, 16.406], [1.436, 10.338, 13.388], [6.076, 2.893, 18.761], [3.847, -0.001, 15.376], [1.616, 8.256, 12.56], [8.155, 8.546, 14.118], [2.505, 4.559, 16.563], [9.067, -0.112, 15.367], [4.334, 8.333, 16.843]]}, "run_times": ["melt and quench of 2 cells with the learned potential PET-MAD, 64 runs (156 atoms): 2,173 to 4,870 s each on 4 vCPUs (AMD EPYC, Intel Xeon).", "r²SCAN relaxation, 128 runs (156 atoms): 116 to 802 s each on 16 vCPUs (AMD EPYC, Intel Xeon).", "HSE06 single point, 4 runs (156 atoms): 356 to 681 s each on 16 vCPUs (AMD EPYC, Intel Xeon)."]}